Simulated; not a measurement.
{"material": "amorphous Al₄₀Mg₃₁Si₂₉ oxide", "nominal_atomic_percent": {"Al": 16.06, "Mg": 12.45, "O": 59.84, "Si": 11.65}, "how_its_cells_were_made": "The learned potential PET-MAD-S 1.6 cooled 6 melts of about 100 atoms (starting temperature 3600 to 4200 K) at 80 to 91 K/ps, with its pressure corrected to DFT's, to 45% of their starting temperature, and then to 300 K in a few ps. VASP, in r²SCAN+rVV10 without spin, then relaxed each glass's atoms and volume at 0 K. Springs kept the hot anions from pairing. So fast a quench leaves more disorder than a real glass has, and the composition may really crystallise or unmix.", "cell": "Number 3 of 6. One cell's values scatter about the glass's.", "atoms_in_the_cell": {"Al": 16, "Mg": 12, "O": 60, "Si": 12}, "structure": {"method": "A learned potential's quench, last relaxed in r²SCAN+rVV10 by our DFT code.", "cubic_cell_side_angstrom": 10.555, "positions_angstrom": {"Al": [[4.31, 6.75, 7.49], [6.48, 6.61, 2.31], [0.34, 9.23, 9.51], [8.51, 0.88, 3.54], [5.37, 9.42, 7.52], [5.48, 1.42, 2.06], [9.07, 0.97, 0.36], [8.66, 10.0, 5.89], [9.12, 7.28, 7.63], [10.26, 3.1, 3.71], [4.06, 6.12, 1.0], [2.43, 9.33, 4.17], [6.35, 7.81, 9.94], [2.04, 4.04, 5.32], [9.26, 6.09, 2.09], [8.18, 5.69, 9.51]], "Mg": [[2.58, 3.04, 0.26], [9.17, 3.91, 6.95], [4.2, 1.5, 8.1], [8.3, 7.77, 4.5], [7.22, 2.83, 9.91], [0.9, 0.84, 5.47], [5.4, 4.11, 6.01], [1.11, 6.38, 7.78], [5.58, 0.61, 4.77], [7.76, 9.38, 2.08], [9.73, 1.2, 8.15], [0.78, 10.53, 2.14]], "O": [[1.79, 9.36, 5.81], [4.78, 5.09, 7.83], [1.88, 4.64, 7.2], [2.73, 7.58, 7.59], [1.61, 2.97, 3.86], [0.94, 9.11, 0.59], [8.6, 9.66, 4.14], [4.87, 6.88, 5.86], [5.65, 6.86, 0.7], [9.78, 0.02, 9.67], [0.22, 6.74, 1.57], [8.95, 5.49, 7.99], [1.94, 1.57, 1.56], [3.49, 3.44, 2.31], [10.36, 6.67, 6.31], [7.92, 2.06, 8.05], [10.15, 4.17, 5.19], [7.84, 7.37, 9.21], [9.26, 0.24, 1.91], [5.84, 0.05, 8.69], [1.55, 5.64, 4.62], [1.56, 9.88, 8.46], [6.34, 2.92, 1.55], [4.26, 1.42, 3.38], [7.55, 0.93, 5.63], [8.29, 8.37, 6.49], [1.41, 8.66, 2.96], [8.04, 7.47, 1.96], [4.86, 0.71, 0.59], [5.86, 3.75, 3.89], [6.56, 9.26, 0.33], [5.32, 2.79, 9.16], [10.48, 7.74, 8.69], [9.12, 5.25, 0.34], [5.28, 7.91, 8.47], [5.42, 1.95, 6.48], [6.71, 0.48, 2.98], [4.72, 5.7, 2.64], [2.0, 2.37, 6.29], [5.83, 9.35, 5.81], [9.48, 6.37, 3.9], [1.03, 4.12, 10.5], [10.15, 4.16, 2.26], [4.06, 8.8, 4.05], [2.07, 0.47, 3.82], [8.28, 2.73, 3.38], [10.01, 0.16, 6.61], [6.69, 4.78, 9.68], [10.13, 1.39, 4.1], [6.39, 7.56, 3.86], [0.03, 2.9, 7.94], [3.78, 10.1, 7.3], [9.27, 2.7, 0.16], [7.52, 5.15, 2.48], [4.02, 4.82, 10.37], [2.77, 7.21, 1.06], [3.77, 4.28, 4.9], [7.32, 3.66, 6.2], [7.37, 1.04, 0.02], [2.63, 2.49, 8.85]], "Si": [[7.09, 3.63, 2.79], [1.35, 7.82, 1.54], [2.63, 1.91, 3.02], [5.23, 8.1, 4.87], [1.62, 3.09, 7.74], [5.14, 4.37, 9.27], [10.18, 4.0, 0.62], [0.01, 5.8, 4.96], [4.36, 4.29, 3.39], [2.4, 9.22, 7.3], [7.06, 2.13, 6.67], [6.08, 0.13, 10.29]]}}, "density": {"method": "The volume that VASP's r²SCAN+rVV10 gave after the learned potential's quench.", "known_error": "It was 4% from the measured density (root mean square) in 45 oxide glasses and dense films.", "g_per_cm3": 2.85}, "thermal_conductivity": {"method": "Calculated by the harmonic theory of Allen and Feldman, in r²SCAN+rVV10 without spin, by our plane-wave PAW DFT code. That relaxed the cell's atoms again at its volume, to 0.003 eV/Å, and found its force constants by perturbation theory, at 500 eV and Γ. They were interpolated to 4×4×4 wavevectors, with the long-ranged forces of the Born charges. A mode's diffusivity sums its couplings to the others by the heat flux, and we gave that sum's delta function a Gaussian's standard deviation of 1.4 meV, which is four spacings of the lower half of the modes. The modes have Bose–Einstein statistics, and the structure is frozen at every temperature. Anharmonicity, the long free paths of sound waves, any electrons' heat and a film's interfaces are left out.", "known_error": "It usually reads low, and it failed its check on films. For about 55 bulk oxide glasses at room temperature, it gave a median 0.8 of the measured value, and 0.65 to 1.1 for eight in ten. About a quarter of those were measured as diffusivities, which we multiplied by our own heat capacities. For 19 oxide and nitride films the median was 0.8 too, but that range was 0.5 to 1.6, and it predicted the changes between one laboratory's films no better than assuming none. In–Zn and In–Ga–Zn oxides read 0.45 to 0.75, and no oxide of Hf or Zr could be checked. Other temperatures are nearly unchecked, and the cold values can be much lower still, as Si₃N₄'s was at 100 K.", "at_300_k_w_per_m_k": 1.23, "along_x_y_and_z_at_300_k_w_per_m_k": [1.21, 1.26, 1.22], "by_temperature_w_per_m_k": {"100 K": 0.549, "150 K": 0.814, "200 K": 1.0, "250 K": 1.13, "300 K": 1.23, "400 K": 1.35, "500 K": 1.42, "600 K": 1.47}}, "dielectric_response": {"method": "Perturbation theory in r²SCAN+rVV10 by our DFT code, on a shifted 2×2×2 mesh, with the ions' part from the harmonic modes at Γ. One soft mode can dominate that part in a cell.", "known_error": "These weren't themselves checked against measurements. In 356 oxide cells both constants were a median 2% above those of a method in VASP, whose static constant erred by about 25% against measured oxides. That one was 1.6 to 1.8 times too high for five of nine films with much La or Zr, and only 0.4 to 0.6 of the four highest measured constants, those of Nb₂O₅, SrTa₂O₆, LaLuO₃ and a bismuth borate.", "electronic_dielectric_constant": 2.6, "static_dielectric_constant": 7.6, "mean_born_charges_e": {"Al": 2.71, "Mg": 2.04, "O": -1.74, "Si": 3.05}}, "run_times": ["r²SCAN+rVV10 relaxation, perturbation theory with a field and Allen–Feldman sums in our DFT code (100 atoms): 381 s on 16 vCPUs (AMD EPYC)."]}